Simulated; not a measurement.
{"material": "amorphous SiO₂/largely crystalline HfO₂ with an oxide layer of 75% Pb and 25% Sm", "family": "dipole layers between amorphous silica and largely crystalline hafnia", "design": {"dopant": "Pb", "codopant": "Sm", "share": 25}, "added_cations_1e14_per_cm2": {"Pb": 5.44, "Sm": 1.81}, "method": "Learned potentials made this structure. NEP89 quenched the two films, and PET-MAD relaxed them, and then, with every mass set to 25 u, melted the middle of the stack at 5000 K, held it at 3200 K for 4.5 ps, cooled it to 1400 K in 9 ps and then to 100 K, and relaxed it. r²SCAN in our DFT code at 500 eV (PAW, Γ point, dipole correction) then relaxed it for up to 12 steps, towards 0.12 eV/Å. Atoms tagged 0 stayed where the potentials put them, and those tagged 2 moved as one body. The undoped stacks' and crystalline oxides' values were calculated beforehand in our DFT code, with the same PAW files. A threshold shift is the vacuum step of a blank, which is the same stack with a layer of HfO₂, less this stack's. The learned potential is poor for open 4f shells, so it melted Y in place of Sm, and only the DFT relaxation tells the two apart. There Sm is trivalent, with its 4f electrons held in the core, so their levels are left out of the gap.", "check_against_measurements": "This method missed its check: for six elements, differences between mean shifts were 0.32 V off, where 0.25 was allowed and predicting no change gives 0.44. That supports a large change's direction, and not its size. The other quantities are unchecked. No measured shift was compared for Pb. No measured shift was compared for Sm.", "limits": "There is no silicon channel, gate metal or fixed charge, and the layer was put at the interface by hand. The potentials have no explicit long-range electrostatics. PET-MAD's energies favour large dipoles more than r²SCAN's do, so it probably exaggerates differences between layers. The slab's free faces can set its gap. The melt's height is fixed by an assumed volume for each oxide, which the added thickness mostly repeats.", "note": "This is one small glass. Its step scatters from glass to glass by 0.6 to 1.2 V, depending on the layer, so only the mean of many is a prediction. A state's shares are as our DFT code divides it among the atoms, and another division would give other shares.", "caution": "Some of these results are doubtful; see the notes after them.", "zero_of_the_shifts": "The blank only adds HfO₂ to HfO₂, which should shift nothing, yet its vacuum step lies 0.26 ± 0.05 V from that of the stack with no layer, for an unknown cause. So the zero of these shifts is unsure by about that much, and those from the blank were mostly more negative than the measured ones.", "threshold_shift_of_all_cells_V": {"mean": -0.701, "standard_error": 0.072, "cells": 126, "mean_from_the_stack_with_no_layer": -0.436}, "r2SCAN": {"vacuum_step_hafnia_less_silica_eV": -1.168, "slab_gap_eV": 3.724, "highest_filled_state_shares": {"O": 0.7, "Si": 0.02, "Hf": 0.01, "Pb": 0.26, "Sm": 0.0}, "lowest_empty_state_shares": {"O": 0.39, "Si": 0.0, "Hf": 0.59, "Pb": 0.02, "Sm": 0.0}, "threshold_shift_V": -0.492, "largest_force_left_eV_per_angstrom": 0.157, "dopants": {"Pb": {"effective_coordination_number": 3.48, "oxygen_bond_angstrom": 2.353, "share_of_its_oxygens_on_Si": 0.6, "share_of_its_oxygens_on_Hf": 0.35}, "Sm": {"effective_coordination_number": 5.81, "oxygen_bond_angstrom": 2.344, "share_of_its_oxygens_on_Si": 0.5, "share_of_its_oxygens_on_Hf": 0.3}}, "Si_O_Si_bridges": 40, "oxygens_on_one_Si": 15, "O_O_bonds": 0}, "structure_from_the_learned_potentials": {"cell_angstrom": [10.5, 10.5, 29.0], "elements": "O O O O O O Si O O O O Si O Si O O O O O O Si Si O O O Si O O Si Si O O Si O O O Si Si O O O Si O Si O Si O O O O O Si Si Si O O Si Si O Si O Si O Si O O O Si O O O Si O Hf Hf O O Hf O Hf Hf O O Hf O O Hf O O O O O Hf Hf Hf O O O O O O Hf O Hf O O O Hf O Hf O Hf Hf Hf O O Hf O O O O O O Hf O O O O O O O O Hf O O O Hf Hf O O Hf Hf O O O O Pb Pb O Pb Sm Pb Pb O Pb O Sm O O O O", "tags": "01110010100100101010101110010100001011001011010001100111001001001101110112221122112222222111111122212222122211122111112121111222112112212122211111111111111111111", "positions_angstrom": [[5.513, 0.102, 5.316], [9.992, 0.606, 9.707], [2.898, 8.305, 14.428], [6.497, 6.982, 9.875], [1.048, 9.253, 6.08], [4.401, 6.578, 8.205], [4.341, 3.66, 9.438], [0.268, 1.223, 5.275], [5.908, 8.798, 12.025], [9.171, 1.807, 7.262], [7.974, 6.078, 5.147], [3.491, 1.094, 10.86], [6.774, 4.021, 6.126], [9.333, 6.546, 7.889], [7.359, 0.419, 12.37], [2.059, 8.61, 8.394], [0.033, 0.532, 12.325], [5.366, 3.629, 8.207], [9.177, 6.661, 9.504], [2.837, 3.448, 8.767], [5.191, 7.588, 9.166], [8.251, 4.642, 5.926], [1.998, 5.745, 13.767], [8.06, 6.46, 11.969], [4.552, 4.807, 10.504], [6.03, 10.327, 8.331], [4.247, 4.987, 6.163], [6.41, 0.064, 9.907], [10.263, 1.562, 8.414], [2.724, 9.008, 9.797], [8.074, 7.434, 7.334], [4.642, 2.486, 5.908], [9.298, 1.867, 5.641], [9.106, 3.44, 5.204], [5.512, 3.123, 16.68], [2.879, 0.58, 5.816], [6.941, 9.75, 11.266], [3.517, 8.274, 15.987], [4.71, 0.629, 7.79], [7.489, 8.835, 5.22], [8.515, 1.975, 14.106], [4.408, 0.924, 6.2], [5.072, 8.354, 16.357], [0.586, 0.314, 10.884], [7.22, 0.104, 7.277], [9.405, 2.559, 15.358], [5.75, 8.758, 8.093], [9.016, 5.047, 7.315], [2.831, 7.26, 6.259], [1.845, 1.575, 10.558], [1.437, 9.408, 10.751], [1.318, 0.357, 6.196], [1.547, 7.996, 6.986], [1.616, 3.234, 9.863], [2.514, 9.226, 16.808], [1.708, 4.179, 11.12], [7.268, 7.373, 5.901], [4.265, 6.544, 6.583], [8.198, 8.829, 10.737], [5.257, 3.793, 6.594], [1.049, 0.831, 7.733], [7.993, 7.199, 10.542], [5.643, 7.14, 5.94], [7.098, 10.354, 5.665], [4.477, 2.282, 10.37], [3.905, 7.949, 10.178], [0.276, 7.023, 7.269], [7.769, 0.526, 13.963], [9.646, 4.134, 15.216], [0.238, 2.997, 9.052], [8.124, 0.929, 5.003], [1.882, 7.004, 14.748], [1.878, 1.667, 19.081], [0.422, 1.869, 23.566], [0.423, 7.124, 23.564], [5.676, 3.022, 23.988], [6.892, 2.226, 18.881], [5.627, 3.834, 18.646], [9.177, 8.274, 23.989], [9.174, 9.709, 22.46], [0.368, 0.502, 19.837], [9.132, 9.921, 20.396], [2.168, 8.272, 23.99], [7.422, 7.126, 23.569], [7.422, 0.62, 21.98], [3.922, 0.62, 21.978], [2.173, 4.458, 22.467], [5.673, 8.273, 23.997], [9.173, 5.832, 23.938], [5.678, 4.844, 20.372], [4.154, 2.629, 19.406], [3.855, 8.053, 18.719], [5.764, 8.708, 18.33], [8.97, 3.473, 18.521], [7.594, 0.557, 19.866], [9.263, 7.129, 19.991], [7.426, 3.346, 22.173], [3.923, 5.871, 21.982], [0.426, 5.863, 21.985], [7.312, 7.49, 18.1], [0.424, 3.337, 22.175], [3.922, 7.122, 23.569], [5.67, 0.582, 23.934], [2.172, 9.707, 22.459], [3.631, 3.349, 13.948], [0.423, 8.587, 22.166], [2.176, 5.83, 23.939], [5.674, 4.462, 22.463], [4.955, 5.736, 13.833], [3.868, 0.696, 19.669], [6.427, 0.762, 14.942], [5.672, 9.71, 22.465], [9.177, 4.46, 22.466], [7.513, 6.276, 19.838], [5.768, 7.377, 20.042], [9.093, 4.589, 20.307], [2.328, 3.552, 18.587], [5.679, 10.156, 20.213], [2.171, 3.019, 23.996], [8.466, 2.314, 16.749], [3.923, 3.345, 22.178], [2.033, 7.148, 20.167], [2.211, 4.662, 20.304], [3.94, 6.365, 19.947], [2.584, 3.446, 16.622], [9.172, 0.579, 23.933], [3.924, 8.594, 22.18], [0.422, 0.613, 21.981], [7.439, 4.81, 18.318], [0.341, 4.205, 18.428], [7.422, 5.872, 21.985], [9.335, 1.815, 19.573], [1.837, 8.469, 18.576], [9.173, 3.021, 23.992], [5.671, 5.831, 23.937], [4.784, 0.378, 17.873], [7.423, 1.876, 23.562], [0.352, 5.933, 19.82], [7.422, 8.594, 22.178], [2.172, 0.577, 23.931], [3.922, 1.872, 23.563], [6.416, 1.305, 16.889], [2.238, 9.931, 20.221], [0.286, 9.766, 18.337], [0.589, 7.001, 18.062], [3.58, 10.37, 9.844], [6.589, 7.342, 13.597], [10.072, 5.39, 13.423], [0.311, 7.298, 14.879], [5.401, 2.317, 12.933], [3.47, 5.03, 12.335], [0.318, 9.96, 14.249], [2.542, 1.69, 15.297], [0.255, 1.648, 15.437], [9.291, 8.238, 17.127], [8.607, 9.782, 14.511], [4.115, 4.744, 15.625], [2.863, 6.675, 16.115], [3.77, 0.88, 12.403], [4.01, 5.092, 18.271], [7.308, 10.226, 18.009]]}, "structure_after_r2SCAN": {"cell_angstrom": [10.5, 10.5, 29.0], "elements": "O O O O O O Si O O O O Si O Si O O O O O O Si Si O O O Si O O Si Si O O Si O O O Si Si O O O Si O Si O Si O O O O O Si Si Si O O Si Si O Si O Si O Si O O O Si O O O Si O Hf Hf O O Hf O Hf Hf O O Hf O O Hf O O O O O Hf Hf Hf O O O O O O Hf O Hf O O O Hf O Hf O Hf Hf Hf O O Hf O O O O O O Hf O O O O O O O O Hf O O O Hf Hf O O Hf Hf O O O O Pb Pb O Pb Sm Pb Pb O Pb O Sm O O O O", "tags": "01110010100100101010101110010100001011001011010001100111001001001101110112221122112222222111111122212222122211122111112121111222112112212122211111111111111111111", "positions_angstrom": [[5.513, 0.102, 5.316], [9.987, 0.622, 9.708], [2.706, 8.913, 13.969], [6.467, 7.003, 9.893], [1.048, 9.253, 6.08], [4.401, 6.578, 8.205], [4.344, 3.584, 9.416], [0.268, 1.223, 5.275], [5.922, 8.965, 11.955], [9.171, 1.807, 7.262], [7.974, 6.078, 5.147], [3.496, 1.133, 10.902], [6.774, 4.021, 6.126], [9.333, 6.546, 7.889], [7.399, 0.634, 12.15], [2.059, 8.61, 8.394], [0.049, 0.644, 12.316], [5.366, 3.629, 8.207], [9.157, 6.692, 9.502], [2.837, 3.448, 8.767], [5.179, 7.604, 9.157], [8.251, 4.642, 5.926], [2.072, 6.211, 13.716], [8.052, 6.62, 11.964], [4.665, 4.679, 10.516], [6.03, 10.327, 8.331], [4.247, 4.987, 6.163], [6.411, 0.152, 9.846], [10.263, 1.562, 8.414], [2.684, 9.025, 9.815], [8.074, 7.434, 7.334], [4.642, 2.486, 5.908], [9.298, 1.867, 5.641], [9.106, 3.44, 5.204], [5.302, 3.688, 16.238], [2.879, 0.58, 5.816], [6.967, 9.894, 11.191], [3.338, 9.043, 15.517], [4.71, 0.629, 7.79], [7.489, 8.835, 5.22], [8.36, 2.463, 13.664], [4.408, 0.924, 6.2], [4.901, 9.07, 15.844], [0.584, 0.366, 10.889], [7.22, 0.104, 7.277], [9.164, 3.216, 14.882], [5.75, 8.758, 8.093], [9.016, 5.047, 7.315], [2.831, 7.26, 6.259], [1.851, 1.621, 10.547], [1.39, 9.426, 10.74], [1.318, 0.357, 6.196], [1.547, 7.996, 6.986], [1.601, 3.284, 9.844], [2.392, 10.052, 16.34], [1.669, 4.379, 10.972], [7.268, 7.373, 5.901], [4.265, 6.544, 6.583], [8.183, 8.918, 10.64], [5.257, 3.793, 6.594], [1.049, 0.831, 7.733], [7.974, 7.294, 10.509], [5.643, 7.14, 5.94], [7.098, 10.354, 5.665], [4.511, 2.185, 10.23], [3.832, 7.878, 10.2], [0.276, 7.023, 7.269], [7.649, 0.994, 13.712], [9.192, 4.804, 14.653], [0.234, 3.004, 9.03], [8.124, 0.929, 5.003], [1.722, 7.611, 14.4], [1.655, 2.251, 18.59], [0.192, 2.497, 23.055], [0.193, 7.752, 23.053], [5.445, 3.65, 23.476], [6.701, 2.844, 18.437], [5.395, 4.411, 18.17], [8.947, 8.902, 23.478], [8.944, 10.337, 21.949], [0.153, 1.058, 19.312], [8.917, 10.514, 19.892], [1.938, 8.899, 23.479], [7.192, 7.753, 23.058], [7.192, 1.248, 21.468], [3.692, 1.248, 21.466], [1.943, 5.086, 21.956], [5.443, 8.901, 23.486], [8.943, 6.459, 23.426], [5.448, 5.465, 19.874], [3.92, 3.228, 18.944], [3.637, 8.658, 18.207], [5.516, 9.342, 17.877], [8.737, 4.066, 18.05], [7.388, 1.167, 19.38], [9.008, 7.731, 19.334], [7.196, 3.974, 21.662], [3.693, 6.499, 21.471], [0.196, 6.49, 21.474], [6.947, 8.024, 17.579], [0.194, 3.965, 21.664], [3.692, 7.75, 23.058], [5.44, 1.21, 23.423], [1.942, 10.335, 21.948], [3.592, 3.975, 13.478], [0.193, 9.214, 21.655], [1.946, 6.457, 23.428], [5.444, 5.09, 21.952], [4.945, 6.358, 13.455], [3.62, 1.298, 19.176], [6.245, 1.323, 14.539], [5.442, 10.338, 21.954], [8.947, 5.088, 21.955], [7.239, 6.865, 19.326], [5.52, 8.005, 19.598], [8.862, 5.21, 19.812], [2.093, 4.128, 18.097], [5.451, 10.766, 19.733], [1.941, 3.647, 23.484], [8.241, 2.944, 16.274], [3.693, 3.973, 21.667], [1.792, 7.78, 19.642], [1.983, 5.29, 19.794], [3.704, 6.981, 19.446], [2.375, 4.025, 16.165], [8.942, 1.207, 23.422], [3.694, 9.221, 21.669], [0.192, 1.24, 21.47], [7.197, 5.396, 17.827], [0.108, 4.79, 17.937], [7.192, 6.5, 21.474], [9.138, 2.396, 19.065], [1.624, 9.032, 17.988], [8.943, 3.649, 23.481], [5.441, 6.459, 23.426], [4.592, 0.994, 17.417], [7.193, 2.504, 23.051], [0.132, 6.534, 19.283], [7.192, 9.221, 21.667], [1.942, 1.205, 23.42], [3.692, 2.5, 23.052], [6.217, 1.9, 16.447], [2.005, 10.513, 19.71], [0.066, 10.323, 17.808], [0.412, 7.534, 17.519], [3.595, 10.332, 9.962], [6.637, 7.715, 13.641], [10.047, 5.802, 12.905], [0.158, 7.873, 14.293], [5.365, 2.933, 12.6], [3.402, 5.807, 11.906], [0.171, 10.509, 14.418], [2.395, 2.354, 14.689], [0.091, 2.476, 15.014], [8.953, 8.747, 16.756], [8.435, 10.361, 14.512], [3.892, 5.451, 15.247], [2.616, 7.515, 15.853], [3.786, 1.175, 12.442], [3.8, 5.699, 17.784], [7.116, 10.81, 17.557]]}, "notes_on_the_results": {"known_limit": "Where our DFT code holds a lanthanide's 4f shell in the core, it uses pslibrary's PAW files with an added f projector. That projector was set by agreement with VASP, so a repeat in VASP isn't wholly independent. "}, "run_times": ["melt and quench of 2 cells with the learned potential PET-MAD, 64 runs (161 atoms): 2,015 to 6,331 s each on 4 vCPUs (AMD EPYC, Intel Xeon).", "r²SCAN relaxation in our DFT code, 127 runs (161 atoms): 126 to 974 s each on 16 vCPUs (AMD EPYC, Intel Xeon).", "HSE06 single point in our DFT code, 4 runs (161 atoms): 677 to 1,255 s each on 16 vCPUs (AMD EPYC, Intel Xeon)."]}